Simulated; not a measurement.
{"formula": "Nb4GaC2", "space_group": "Cmcm", "property": "electric field gradients and quadrupole couplings", "method": {"name": "r²SCAN", "program": "dft", "known_error": "In our tests on 74 crystals, 83 quadrupole couplings of various elements lay typically 10% from the measured ones, and within 25% four times in five, though small ones can be far off."}, "notes": ["The gradients are for atoms at rest. Vzz is the tensor's principal value of largest size. A coupling is the size of eQVzz/h, for the isotope's tabulated quadrupole moment Q (Stone, IAEA, INDC(NDS)-0833, 2021). A site's number counts its element's sites in the structure's order."], "caution": "Some of these results are doubtful; see the notes after them.", "values": {"sites": {"Nb1": {"Vzz_1e21_V_per_m2": 9.14, "asymmetry": 0.41, "isotope": "93Nb", "quadrupole_coupling_size_MHz": 70.7, "highest_NQR_line_MHz": 11.6}, "Nb2": {"Vzz_1e21_V_per_m2": 8.58, "asymmetry": 0.68, "isotope": "93Nb", "quadrupole_coupling_size_MHz": 66.4, "highest_NQR_line_MHz": 10.6}, "Nb3": {"Vzz_1e21_V_per_m2": -6.79, "asymmetry": 0.51, "isotope": "93Nb", "quadrupole_coupling_size_MHz": 52.5, "highest_NQR_line_MHz": 8.56}, "Ga": {"Vzz_1e21_V_per_m2": 0.79, "asymmetry": 0.55, "Vzz_axis": "along c", "isotope": "69Ga", "quadrupole_coupling_size_MHz": 3.26, "highest_NQR_line_MHz": 1.71}, "C": {"Vzz_1e21_V_per_m2": -0.67, "asymmetry": 0.09}}}, "structure": {"cell": {"a": 3.301, "b": 10.566, "c": 11.196}, "sites": [["Nb", "4a", 0, 0, 0], ["Nb", "4c", 0, 0.4182, 0.25], ["Nb", "8f", 0, 0.2628, 0.6077], ["Ga", "4c", 0, 0.1067, 0.25], ["C", "8f", 0, 0.3638, 0.0615]], "relaxed_in": "r²SCAN", "starting_structure": "a calculated one from the Alexandria database"}, "ground_state": {"method": "r²SCAN", "program": "dft", "energy_above_hull_meV_per_atom": 26, "magnetic_order": "none"}, "notes_on_the_results": {"notes": ["By Löwdin's projections, Ga's p orbital along the axis of Vzz holds 0.87 electrons, and the two across it 0.81 each on average. These counts move charge from anions to cations, so they compare only between sites with like neighbours, and to about 0.03 electron. In our tests an imbalance of under 0.2 electron followed the gradient poorly.", "At Nb1, Nb2, Nb3 and C, a coarser mesh of k-points may change the gradient by up to a quarter, or by 0.04 × 10²¹ V/m² where it is small."]}, "run_times": {"this_property": ["r²SCAN single point with electric field gradients, 2 runs (14 atoms): 9 s (450 k-points) and 12 s (960 k-points) on 16 vCPUs (AMD EPYC).", "r²SCAN single point (14 atoms, 450 k-points): 13 s on 16 vCPUs (AMD EPYC).", "Together these used 9.1 vCPU-minutes."]}}